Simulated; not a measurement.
{"formula": "Bi2Cu9Ti12O36", "space_group": "P-3", "property": "relaxed structure and formation energy", "method": {"name": "r²SCAN+U (U = 3 eV on Cu and 1.4 eV on Ti)", "program": "our DFT code", "known_error": "On oxides, oxysalts and halides of mono- and divalent Cu in our tests, each left out of the fit of its elements' energies, it missed measured formation enthalpies by 0.02 eV per atom on average. Its competing phases and elements may have used any of our builds. Put on one zero, their energies agreed within 0.13 meV per atom in nine of ten, but about one magnetic run in fifty ended in another state."}, "notes": ["The values with spin–orbit coupling rest on a further run, with no atom moved and the spins started along c. All the others leave it out. In our tests on six compounds, our DFT code and VASP differed by 0.01 eV per atom on average in the coupling's effect on the formation energy.", "The hull is built from a list of measured and predicted phases of these elements, in the same method. Most of those were relaxed by a learned potential and then loosely by DFT, which in a few left the potential's cell as it was.", "The energies of the metals with a U, and of O₂, F₂ and Cl₂, each have a shift that is fitted to measured formation enthalpies.", "A label such as Cu1 counts that element's sites, in the structure's order.", "The formation energy is relative to rhombohedral Bi, Cu's fitted energy, Ti's fitted energy and O₂'s fitted energy.", "Our list of phases has no other structure of this formula, so none was compared.", "The relaxed crystal is itself among the listed phases, one from the Materials Project.", "In our tests on ten oxides and oxychlorides of divalent Cu, the gap in r²SCAN with a U missed measured ones by 0.4 eV on average, and was from 1.0 too narrow to 0.4 too wide.", "r²SCAN+U can choose the wrong magnetic order, or give one to a crystal that really has none.", "Where Cu is beyond divalent, the gap and the moments can be false: r²SCAN with a U gave both to LaCuO₃, whose films are paramagnetic metals (Wang et al., arXiv:2504.07369, 2025)."], "caution": "Some of these results are doubtful; see the notes after them.", "structure": {"cell": {"a": 10.474, "c": 6.448}, "sites": [["Bi", "2d", "1/3", "2/3", 0.2881], ["Cu", "3e", 0.5, 0, 0], ["Cu", "6g", 0.1675, 0.335, 0.6613], ["Ti", "1b", 0, 0, 0.5], ["Ti", "2d", "1/3", "2/3", 0.8169], ["Ti", "3f", 0.5, 0, 0.5], ["Ti", "6g", 0.1581, 0.3167, 0.1638], ["O", "6g", 0.0173, 0.1642, 0.3313], ["O", "6g", 0.0444, 0.2684, 0.9128], ["O", "6g", 0.0712, 0.4454, 0.2505], ["O", "6g", 0.1121, 0.7076, 0.4133], ["O", "6g", 0.1715, 0.5233, 0.6557], ["O", "6g", 0.193, 0.6849, 0.0138]], "relaxed_in": "r²SCAN+U (U = 3 eV on Cu and 1.4 eV on Ti)", "before_relaxation": {"source": "a calculated one from the Materials Project", "space_group": "P-3", "cell": {"a": 10.549, "c": 6.479}, "sites": [["Bi", "2d", "1/3", "2/3", 0.3241], ["Cu", "3e", 0.5, 0, 0], ["Cu", "6g", 0.1679, 0.3359, 0.6626], ["Ti", "1b", 0, 0, 0.5], ["Ti", "2d", "1/3", "2/3", 0.8387], ["Ti", "3f", 0.5, 0, 0.5], ["Ti", "6g", 0.1572, 0.3171, 0.1633], ["O", "6g", 0.0167, 0.164, 0.3301], ["O", "6g", 0.0442, 0.2682, 0.912], ["O", "6g", 0.0725, 0.4473, 0.2494], ["O", "6g", 0.1141, 0.7079, 0.4148], ["O", "6g", 0.1736, 0.5245, 0.6521], ["O", "6g", 0.1909, 0.6838, 0.013]]}}, "values": {"formation_energy_eV_per_atom": -2.369, "energy_above_hull_meV_per_atom": 17, "band_gap_eV": 1.92, "density_g_per_cm3": 5.8, "volume_Å3_per_atom": 10.38, "magnetic_order": "antiferromagnetic", "kind_of_order_is_decided_in_this_method": true, "net_moment_μB_per_formula_unit": 0.0, "formation_energy_with_spin_orbit_eV_per_atom": -2.351, "band_gap_with_spin_orbit_eV": 1.92, "dimensions_of_bonding": 3, "is_polar": false, "nearest_neighbours_Å": {"Ti–O": 1.88, "Cu–O": 1.95, "Bi–O": 2.37}, "neighbours": {"Bi": "12 O at 2.37 to 2.86 Å [BiO₁₂ icosahedron]", "Cu1 and Cu2": "8 O (4 at 1.95 to 1.98 and 4 at 2.72 to 2.84 Å) [CuO₄ square, angles 84 to 96°; more O from 3.25 Å]", "Ti1, Ti2, Ti3 and Ti4": "6 O at 1.88 to 2.09 Å [TiO₆ octahedron, uneven bonds, angles 84 to 98°]", "O1 and O2": "2 Ti at 1.88 to 1.97 Å and 2 Cu (1 at 1.95 to 1.97 and 1 at 2.72 to 2.75 Å)", "O3, O4 and O5": "2 Ti at 1.91 to 2.05 Å, 2 Cu (1 at 1.95 to 1.98 and 1 at 2.78 to 2.79 Å) and 1 Bi at 2.57 to 2.86 Å", "O6": "2 Cu at 1.98 and 2.84 Å, 2 Ti at 2.02 and 2.09 Å and 1 Bi at 2.37 Å"}, "shortest_distances_of_other_pairs_Å": {"Bi–Ti": 3.04, "Cu–Ti": 3.16, "Bi–Cu": 3.55, "Ti–Ti": 3.57, "Cu–Cu": 3.68}, "lowest_mixture_of_other_formulas": [{"formula": "TiO2", "space_group": "I4_1/amd", "share_of_atoms": 0.407, "formation_energy_eV_per_atom": -3.301, "structure_is_from": "the Materials Project"}, {"formula": "CuO", "space_group": "C2/c", "share_of_atoms": 0.305, "formation_energy_eV_per_atom": -0.813, "structure_is_from": "the Materials Project"}, {"formula": "Bi2Ti4O11", "space_group": "C2/c", "share_of_atoms": 0.288, "formation_energy_eV_per_atom": -2.757, "structure_is_from": "the Materials Project"}], "energy_above_that_mixture_meV_per_atom": 17}, "notes_on_the_results": {"notes": ["DFT reaches this structure both by itself and after a learned potential has taken the relaxation's first steps. No distortion of lower symmetry was looked for, except any that an order of spins or orbitals brings, so the crystal may be unstable against one.", "Through its 12 O, Bi shares faces with 8 Ti, edges with 6 Cu, and corners with 12 Cu. Through its 8 O, Cu1 shares edges with 2 Bi, 4 Cu and 8 Ti, and corners with 2 Bi. Through its 8 O, Cu2 shares edges with 1 Bi, 4 Cu and 8 Ti, and corners with 3 Bi. Through its 6 O, Ti1 shares edges with 6 Cu, and corners with 6 Ti (Ti–O–Ti 139°). Through their 6 O, Ti2 and Ti3 each share faces with 2 Bi, edges with 6 Cu, and corners with 6 Ti (Ti–O–Ti 140 to 143°). Through its 6 O, Ti4 shares a face with 1 Bi, edges with 6 Cu, and corners with 6 Ti (Ti–O–Ti 137 to 143°).", "The TiO₂ in the mixture lies 8 meV per atom below its usual form, which is in space group P4_2/mnm (COD 9001681).", "Occupations of the d shells' natural orbitals, out of 1 for each spin, with U = 3 eV on Cu and 1.4 eV on Ti: Cu1, majority 1.00 × 3, 0.99 × 2 and minority 1.00 × 3, 0.98, 0.35; Cu2, majority 1.00 × 2, 0.99 × 2, 0.98 and minority 1.00 × 2, 0.99, 0.98, 0.34; Ti1, 0.29 × 2, 0.17, 0.15 × 2 in both spins; Ti2, 0.29 × 2, 0.18, 0.16 × 2 in both spins. Other sites are left out.", "The electrons with a U may settle in several states, and this is the lowest that a search found in this cell.", "Whether the band gap is direct is left open, since the calculated cell, of 118 atoms, is nearly 6 copies of a smaller one, whose bands it folds together."]}, "run_times": {"relaxation_and_ground_state": ["The learned potential PET-MAD, first guess at the structure, which DFT may not use (59 atoms): 11 s on 4 vCPUs (AMD EPYC).", "Our DFT code, r²SCAN+U single point, 63 runs: from 7 s (59 atoms, 18 k-points, light settings) to 3.6 min (118 atoms, 12 k-points, spin-polarised, light settings) on 16 vCPUs, summing to 58 min.", "Our DFT code, r²SCAN+U search for the lowest filling of the orbitals, 3 runs (spin-polarised, light settings): from 65 s (59 atoms, 9 k-points) to 95 s (118 atoms, 3 k-points) on 16 vCPUs (Intel Xeon), summing to 3.9 min.", "Our DFT code, r²SCAN+U relaxation, 2 runs (59 atoms, spin-polarised): 19 s (9 k-points, 6 steps) and 2.7 min (18 k-points, 8 steps) on 16 vCPUs.", "Our DFT code, r²SCAN+U single point with band energies, 3 runs (118 atoms, spin-polarised): from 1.8 min (9 k-points, bands at 7 k-points) to 3.4 min (36 k-points, bands at 16 k-points) on 16 vCPUs (Intel Xeon), summing to 8.2 min.", "Our DFT code, r²SCAN+U+SOC single point with band energies (118 atoms, 9 k-points, bands at 7 k-points): 11 min on 16 vCPUs (Intel Xeon).", "Together these used 22 vCPU-hours."]}}